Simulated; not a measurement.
{"material": "amorphous SiO₂/largely crystalline HfO₂ with an oxide layer of 50% Ca and 50% Sr", "family": "dipole layers between amorphous silica and largely crystalline hafnia", "design": {"dopant": "Sr", "codopant": "Ca", "share": 50}, "added_cations_1e14_per_cm2": {"Ca": 3.63, "Sr": 3.63}, "method": "Learned potentials made this structure. NEP89 quenched the two films, and PET-MAD relaxed them, and then, with every mass set to 25 u, melted the middle of the stack at 5000 K, held it at 3200 K for 4.5 ps, cooled it to 1400 K in 9 ps and then to 100 K, and relaxed it. r²SCAN at 500 eV (PAW, Γ point, dipole correction) then relaxed it for up to 12 steps, towards 0.12 eV/Å. Atoms tagged 0 stayed where the potentials put them, and those tagged 2 moved as one body. The undoped stacks' and crystalline oxides' values were calculated beforehand in the DFT code, with the same PAW files. A threshold shift is the vacuum step of a blank, which is the same stack with a layer of HfO₂, less this stack's.", "check_against_measurements": "This method missed its check: for six elements, differences between mean shifts were 0.32 V off, where 0.25 was allowed and predicting no change gives 0.44. That supports a large change's direction, and not its size. The other quantities are unchecked. No measured shift was compared for Ca. Measured with Sr alone, in other stacks: the most negative of five caps of unknown dose (Kirsch et al., Applied Physics Letters, 2008), whose shifts were 0.25 to 0.6 V in size (Sivasubramani et al., VLSI Symposium 2007).", "limits": "There is no silicon channel, gate metal or fixed charge, and the layer was put at the interface by hand. The potentials have no explicit long-range electrostatics. PET-MAD's energies favour large dipoles more than r²SCAN's do, so it probably exaggerates differences between layers. The slab's free faces can set its gap. The melt's height is fixed by an assumed volume for each oxide, which the added thickness mostly repeats.", "note": "This is one small glass. Its step scatters from glass to glass by 0.6 to 1.2 V, depending on the layer, so only the mean of many is a prediction. A state's shares are as the DFT code divides it among the atoms, and another division would give other shares.", "zero_of_the_shifts": "The blank only adds HfO₂ to HfO₂, which should shift nothing, yet its vacuum step lies 0.26 ± 0.05 V from that of the stack with no layer, for an unknown cause. So the zero of these shifts is unsure by about that much, and those from the blank were mostly more negative than the measured ones.", "threshold_shift_of_all_cells_V": {"mean": -1.178, "standard_error": 0.075, "cells": 127, "mean_from_the_stack_with_no_layer": -0.917}, "r2SCAN": {"vacuum_step_hafnia_less_silica_eV": 0.253, "slab_gap_eV": 3.752, "highest_filled_state_shares": {"O": 0.95, "Si": 0.0, "Hf": 0.05, "Sr": 0.0, "Ca": 0.0}, "lowest_empty_state_shares": {"O": 0.68, "Si": 0.16, "Hf": 0.06, "Sr": 0.03, "Ca": 0.07}, "threshold_shift_V": -1.913, "largest_force_left_eV_per_angstrom": 0.079, "dopants": {"Ca": {"effective_coordination_number": 4.33, "oxygen_bond_angstrom": 2.321, "share_of_its_oxygens_on_Si": 0.62, "share_of_its_oxygens_on_Hf": 0.5}, "Sr": {"effective_coordination_number": 5.68, "oxygen_bond_angstrom": 2.562, "share_of_its_oxygens_on_Si": 0.32, "share_of_its_oxygens_on_Hf": 0.84}}, "Si_O_Si_bridges": 43, "oxygens_on_one_Si": 10, "O_O_bonds": 0}, "structure_from_the_learned_potentials": {"cell_angstrom": [10.5, 10.5, 29.0], "elements": "O O O O O O Si O O O O Si O Si O O O O O O Si Si O O O Si O O Si Si O O Si O O O Si Si O O O Si O Si O Si O O O O O Si Si Si O O Si Si O Si O Si O Si O O O Si O O O Si O Hf Hf O O Hf O Hf Hf O O Hf O O Hf O O O O O Hf Hf Hf O O O O O O Hf O Hf O O O Hf O Hf O Hf Hf Hf O O Hf O O O O O O Hf O O O O O O O O Hf O O O Hf Hf O O Hf Hf O O O Sr Sr O Ca O Ca O O Sr Ca O Ca Sr O O", "tags": "0111001010010010101010111001010000101100101101000110011100100100110111011222112211222222211111112221222212221112211111212111122211211221212221111111111111111111", "positions_angstrom": [[5.513, 0.102, 5.678], [9.451, 0.69, 9.917], [9.362, 5.093, 12.277], [5.546, 7.257, 10.808], [1.048, 9.253, 6.442], [4.401, 6.578, 8.566], [4.359, 3.607, 9.77], [0.268, 1.223, 5.637], [2.268, 6.546, 12.774], [9.171, 1.807, 7.623], [7.974, 6.078, 5.509], [3.627, 6.413, 13.593], [6.774, 4.021, 6.487], [9.333, 6.546, 8.251], [7.602, 1.857, 11.648], [2.059, 8.61, 8.755], [8.639, 9.933, 12.117], [5.366, 3.629, 8.569], [9.417, 6.279, 9.859], [2.837, 3.448, 9.129], [4.848, 7.876, 9.493], [8.251, 4.642, 6.288], [4.343, 4.954, 10.619], [8.264, 7.461, 11.614], [0.373, 0.274, 17.064], [6.03, 10.327, 8.692], [4.247, 4.987, 6.524], [6.291, 0.251, 10.221], [10.263, 1.562, 8.776], [2.446, 9.659, 10.023], [8.074, 7.434, 7.696], [4.642, 2.486, 6.27], [9.298, 1.867, 6.003], [9.106, 3.44, 5.566], [9.965, 1.704, 12.351], [2.879, 0.58, 6.177], [6.007, 1.378, 11.384], [0.936, 2.115, 13.038], [4.71, 0.629, 8.152], [7.489, 8.835, 5.582], [3.903, 1.245, 15.173], [4.408, 0.924, 6.562], [1.543, 9.362, 11.288], [5.811, 8.136, 14.623], [7.22, 0.104, 7.639], [5.515, 5.75, 11.375], [5.75, 8.758, 8.455], [9.016, 5.047, 7.677], [2.831, 7.26, 6.621], [4.97, 2.498, 10.792], [2.583, 0.819, 9.984], [1.318, 0.357, 6.558], [1.547, 7.996, 7.348], [1.998, 2.352, 10.134], [0.373, 3.343, 13.916], [1.956, 2.571, 11.783], [7.268, 7.373, 6.263], [4.265, 6.544, 6.944], [7.032, 8.505, 13.635], [5.257, 3.793, 6.956], [1.049, 0.831, 8.094], [8.44, 8.49, 12.854], [5.643, 7.14, 6.302], [7.098, 10.354, 6.027], [5.458, 9.428, 15.464], [3.941, 9.028, 10.226], [0.276, 7.023, 7.631], [8.918, 0.849, 11.438], [4.936, 5.64, 12.899], [0.482, 2.711, 9.636], [8.124, 0.929, 5.365], [8.488, 5.904, 11.225], [9.331, 4.936, 20.007], [0.532, 2.044, 23.204], [0.532, 7.299, 23.202], [5.785, 3.197, 23.626], [7.635, 10.028, 17.54], [2.169, 1.111, 16.144], [9.286, 8.449, 23.627], [9.283, 9.884, 22.099], [2.138, 3.516, 18.611], [1.029, 5.276, 17.843], [2.277, 8.447, 23.629], [7.532, 7.3, 23.208], [7.532, 0.795, 21.618], [4.032, 0.795, 21.616], [2.282, 4.633, 22.106], [5.783, 8.448, 23.635], [9.283, 6.006, 23.576], [5.766, 4.56, 19.932], [5.722, 10.069, 19.952], [1.88, 2.958, 16.649], [4.234, 5.993, 19.495], [8.665, 3.197, 13.732], [4.009, 0.658, 19.428], [8.836, 4.591, 15.308], [7.536, 3.521, 21.811], [4.032, 6.046, 21.621], [0.535, 6.038, 21.623], [2.988, 0.234, 17.724], [0.534, 3.512, 21.814], [4.032, 7.297, 23.207], [5.779, 0.757, 23.573], [2.281, 9.882, 22.097], [0.643, 8.294, 18.89], [0.532, 8.762, 21.804], [2.285, 6.004, 23.577], [5.784, 4.637, 22.101], [3.935, 4.729, 17.889], [0.685, 10.479, 19.096], [5.942, 7.065, 19.365], [5.782, 9.885, 22.103], [9.286, 4.635, 22.105], [5.694, 3.233, 18.225], [3.477, 7.3, 18.121], [7.621, 2.405, 18.665], [7.468, 0.505, 19.231], [0.877, 2.082, 19.05], [2.28, 3.194, 23.634], [5.722, 3.312, 16.178], [4.033, 3.52, 21.816], [8.403, 1.852, 15.048], [2.285, 5.068, 20.008], [2.533, 6.216, 16.773], [9.299, 10.294, 19.852], [9.281, 0.754, 23.571], [4.033, 8.768, 21.818], [0.532, 0.788, 21.619], [8.949, 6.947, 18.505], [3.833, 2.621, 19.273], [7.531, 6.047, 21.623], [6.781, 3.909, 13.859], [7.568, 5.838, 19.397], [9.283, 3.196, 23.631], [5.78, 6.006, 23.575], [1.236, 7.31, 15.92], [7.533, 2.051, 23.2], [0.242, 6.42, 19.402], [7.532, 8.769, 21.816], [2.281, 0.752, 23.569], [4.031, 2.047, 23.202], [6.894, 4.913, 15.658], [2.395, 10.068, 20.063], [1.592, 0.967, 13.962], [7.111, 4.847, 17.681], [9.716, 8.604, 16.75], [5.476, 8.722, 17.756], [3.396, 5.575, 14.977], [0.615, 7.507, 11.665], [5.527, 1.185, 18.059], [6.418, 0.916, 15.894], [4.344, 7.896, 13.84], [6.217, 6.833, 15.506], [0.303, 5.768, 14.301], [4.625, 3.074, 14.106], [5.352, 0.97, 12.77], [3.652, 10.238, 13.502], [9.589, 2.719, 17.142], [9.731, 8.013, 13.661], [7.017, 5.194, 11.072]]}, "structure_after_r2SCAN": {"cell_angstrom": [10.5, 10.5, 29.0], "elements": "O O O O O O Si O O O O Si O Si O O O O O O Si Si O O O Si O O Si Si O O Si O O O Si Si O O O Si O Si O Si O O O O O Si Si Si O O Si Si O Si O Si O Si O O O Si O O O Si O Hf Hf O O Hf O Hf Hf O O Hf O O Hf O O O O O Hf Hf Hf O O O O O O Hf O Hf O O O Hf O Hf O Hf Hf Hf O O Hf O O O O O O Hf O O O O O O O O Hf O O O Hf Hf O O Hf Hf O O O Sr Sr O Ca O Ca O O Sr Ca O Ca Sr O O", "tags": "0111001010010010101010111001010000101100101101000110011100100100110111011222112211222222211111112221222212221112211111212111122211211221212221111111111111111111", "positions_angstrom": [[5.513, 0.102, 5.678], [9.506, 0.716, 9.953], [9.488, 5.293, 12.282], [5.578, 7.303, 10.762], [1.048, 9.253, 6.442], [4.401, 6.578, 8.566], [4.376, 3.577, 9.788], [0.268, 1.223, 5.637], [2.322, 6.731, 12.69], [9.171, 1.807, 7.623], [7.974, 6.078, 5.509], [3.674, 6.705, 13.513], [6.774, 4.021, 6.487], [9.333, 6.546, 8.251], [7.666, 1.976, 11.525], [2.059, 8.61, 8.755], [8.754, 10.121, 12.234], [5.366, 3.629, 8.569], [9.438, 6.314, 9.842], [2.837, 3.448, 9.129], [4.826, 7.9, 9.481], [8.251, 4.642, 6.288], [4.453, 4.915, 10.658], [8.471, 7.646, 11.582], [0.618, 0.793, 16.983], [6.03, 10.327, 8.692], [4.247, 4.987, 6.524], [6.367, 0.247, 10.189], [10.263, 1.562, 8.776], [2.418, 9.683, 10.017], [8.074, 7.434, 7.696], [4.642, 2.486, 6.27], [9.298, 1.867, 6.003], [9.106, 3.44, 5.566], [10.031, 1.913, 12.345], [2.879, 0.58, 6.177], [6.102, 1.383, 11.347], [1.013, 2.307, 13.029], [4.71, 0.629, 8.152], [7.489, 8.835, 5.582], [4.09, 1.756, 15.018], [4.408, 0.924, 6.562], [1.441, 9.42, 11.22], [5.844, 8.438, 14.53], [7.22, 0.104, 7.639], [5.574, 5.818, 11.368], [5.75, 8.758, 8.455], [9.016, 5.047, 7.677], [2.831, 7.26, 6.621], [4.986, 2.436, 10.766], [2.574, 0.843, 9.977], [1.318, 0.357, 6.558], [1.547, 7.996, 7.348], [1.99, 2.376, 10.115], [0.523, 3.592, 13.864], [1.998, 2.675, 11.733], [7.268, 7.373, 6.263], [4.265, 6.544, 6.944], [7.008, 8.609, 13.443], [5.257, 3.793, 6.956], [1.049, 0.831, 8.094], [8.504, 8.65, 12.873], [5.643, 7.14, 6.302], [7.098, 10.354, 6.027], [5.552, 9.793, 15.3], [3.913, 9.042, 10.214], [0.276, 7.023, 7.631], [8.996, 0.997, 11.471], [4.961, 5.855, 12.877], [0.483, 2.743, 9.592], [8.124, 0.929, 5.365], [8.561, 6.057, 11.24], [9.637, 5.509, 19.868], [0.826, 2.628, 23.07], [0.827, 7.882, 23.068], [6.079, 3.781, 23.492], [7.885, 10.564, 17.406], [2.395, 1.588, 16.081], [9.58, 9.032, 23.493], [9.577, 10.468, 21.964], [2.416, 4.077, 18.454], [1.312, 5.854, 17.649], [2.572, 9.03, 23.494], [7.826, 7.884, 23.073], [7.826, 1.378, 21.484], [4.326, 1.378, 21.482], [2.577, 5.217, 21.972], [6.077, 9.032, 23.501], [9.577, 6.59, 23.442], [6.052, 5.124, 19.81], [5.988, 10.614, 19.821], [2.185, 3.477, 16.494], [4.529, 6.561, 19.381], [8.808, 3.554, 13.672], [4.279, 1.216, 19.307], [9.055, 4.914, 15.253], [7.83, 4.104, 21.677], [4.327, 6.63, 21.486], [0.83, 6.621, 21.489], [3.326, 0.709, 17.568], [0.828, 4.095, 21.679], [4.326, 7.88, 23.073], [6.074, 1.34, 23.438], [2.576, 10.465, 21.963], [0.912, 8.836, 18.749], [0.826, 9.345, 21.67], [2.579, 6.588, 23.443], [6.078, 5.221, 21.967], [4.207, 5.32, 17.759], [0.947, 10.98, 19.011], [6.242, 7.61, 19.211], [6.076, 10.469, 21.969], [9.58, 5.219, 21.97], [5.982, 3.767, 18.161], [3.747, 7.896, 18.068], [7.888, 2.939, 18.605], [7.727, 1.028, 19.111], [1.207, 2.606, 18.889], [2.575, 3.777, 23.5], [5.945, 3.814, 16.128], [4.327, 4.103, 21.682], [8.524, 2.203, 14.98], [2.534, 5.641, 19.848], [2.829, 6.825, 16.701], [9.566, 10.838, 19.729], [9.576, 1.338, 23.437], [4.328, 9.352, 21.684], [0.826, 1.371, 21.485], [9.238, 7.476, 18.329], [4.103, 3.184, 19.13], [7.826, 6.631, 21.489], [6.954, 4.328, 13.811], [7.87, 6.397, 19.264], [9.577, 3.78, 23.497], [6.075, 6.59, 23.441], [1.604, 7.898, 15.725], [7.827, 2.634, 23.066], [0.542, 6.957, 19.279], [7.826, 9.352, 21.682], [2.575, 1.335, 23.435], [4.326, 2.63, 23.068], [7.133, 5.358, 15.585], [2.685, 10.621, 19.927], [1.685, 1.198, 13.985], [7.397, 5.352, 17.576], [9.987, 9.141, 16.576], [5.735, 9.277, 17.652], [3.462, 5.892, 14.914], [0.574, 7.562, 11.65], [5.808, 1.729, 17.948], [6.514, 1.366, 15.713], [4.376, 8.173, 13.768], [6.241, 7.193, 15.49], [0.562, 6.027, 14.477], [4.608, 3.771, 14.322], [5.59, 0.87, 12.732], [3.789, 10.549, 13.58], [9.79, 3.077, 17.033], [9.699, 8.15, 13.803], [7.106, 5.334, 11.109]]}, "run_times": ["melt and quench of 2 cells with the learned potential PET-MAD, 64 runs (160 atoms): 1,929 to 5,325 s each on 4 vCPUs (AMD EPYC, Intel Xeon).", "r²SCAN relaxation, 127 runs (160 atoms): 106 to 887 s each on 16 vCPUs (AMD EPYC, Intel Xeon).", "HSE06 single point, 4 runs (160 atoms): 398 to 723 s each on 16 vCPUs (AMD EPYC, Intel Xeon)."]}